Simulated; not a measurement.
{"formula": "Mg2NiRh", "space_group": "Fm-3m", "property": "relaxed structure and formation energy", "method": {"name": "r²SCAN", "program": "dft", "known_error": "On alloys and other crystals with few anions or none in our tests, it missed measured formation enthalpies by 0.05 eV per atom and volumes by 1.5% on average. Its competing phases and elements may have used any of our builds. Put on one zero, their energies agreed within 0.13 meV per atom in nine of ten, but about one magnetic run in fifty ended in another state."}, "notes": ["A learned potential took the relaxation's first steps, and DFT finished it. No distortion of lower symmetry was looked for, except any that an order of spins or orbitals brings, so the crystal may be unstable against one.", "The hull is built from a list of measured and predicted phases of these elements, in the same method. Most of those were relaxed by a learned potential and then loosely by DFT, which in a few left the potential's cell as it was.", "In our tests the cohesive energies of 22 transition metals missed by 0.4 eV per atom on average, and a compound carries its elements' errors in proportion.", "The states at the Fermi level are averaged over about 0.1 eV.", "The formation energy is relative to hcp Mg, ferromagnetic fcc Ni and fcc Rh.", "Our list of phases has no other structure of this formula, so none was compared.", "The relaxed crystal is itself among the listed phases, one from the Materials Project."], "structure": {"cell": {"a": 6.099}, "sites": [["Mg", "8c", 0.25, 0.25, 0.25], ["Ni", "4a", 0, 0, 0], ["Rh", "4b", 0.5, 0.5, 0.5]], "relaxed_in": "r²SCAN", "before_relaxation": {"source": "a calculated one from the Alexandria database", "space_group": "Fm-3m", "cell": {"a": 6.165}, "sites": [["Mg", "8c", 0.25, 0.25, 0.25], ["Ni", "4a", 0, 0, 0], ["Rh", "4b", 0.5, 0.5, 0.5]]}}, "values": {"formation_energy_eV_per_atom": -0.32, "energy_above_hull_meV_per_atom": 21, "cohesive_energy_eV_per_atom": 3.7, "band_gap_eV": 0.0, "states_at_fermi_level_per_eV_per_atom": 0.43, "unenhanced_sommerfeld_coefficient_mJ_per_K2_per_mol_of_atoms": 1.02, "density_g_per_cm3": 6.15, "volume_Å3_per_atom": 14.18, "magnetic_order": "none", "dimensions_of_bonding": 3, "is_polar": false, "nearest_neighbours_Å": {"Mg–Ni": 2.64, "Mg–Rh": 2.64}, "neighbours": {"Mg": "4 Rh at 2.64 Å, 4 Ni at 2.64 Å and 6 Mg at 3.05 Å", "Ni": "8 Mg at 2.64 Å and 6 Rh at 3.05 Å", "Rh": "8 Mg at 2.64 Å and 6 Ni at 3.05 Å"}, "lowest_mixture_of_other_formulas": [{"formula": "Mg3Rh2", "space_group": "I4/mmm", "share_of_atoms": 0.625, "formation_energy_eV_per_atom": -0.446, "structure_is_by_analogy": true}, {"formula": "MgNi2", "space_group": "P6_3/mmc", "share_of_atoms": 0.375, "formation_energy_eV_per_atom": -0.167, "structure_is_from": "the Materials Project"}], "energy_above_that_mixture_meV_per_atom": 21}, "notes_on_the_results": {"notes": ["No lower state came from starting with parallel or opposed spins."]}, "run_times": {"relaxation_and_ground_state": ["The learned potential PET-OMat, first guess at the structure, which DFT may not use (4 atoms): 11 s on 4 vCPUs (AMD EPYC).", "r²SCAN single point, 7 runs: from 5 s (4 atoms, 8×8×8 k-mesh, light settings) to 12 s (8 atoms, 256 k-points, spin-polarised, light settings) on 4 vCPUs (AMD EPYC), summing to 56 s.", "r²SCAN relaxation, 2 runs (4 atoms): 8 s (9×9×9 k-mesh, 5 steps) and 13 s (16×16×16 k-mesh, 4 steps) on 4 vCPUs (AMD EPYC).", "r²SCAN single point with band energies (4 atoms, 9×9×9 k-mesh, bands at 132 k-points): 8 s on 4 vCPUs (AMD EPYC).", "Together these used 6.4 vCPU-minutes."]}}